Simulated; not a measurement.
{"formula": "ZnMnO(AsO4)", "space_group": "Pnma", "property": "infrared spectrum", "method": {"name": "r²SCAN+U (U = 1.7 eV on Mn), from the harmonic vibrations at Γ and the Born charges, with those charges from Berry phases, and with the electronic permittivity in HSE06", "program": "dft", "known_error": "In our tests of r²SCAN on 200 measured infrared and Raman lines of 41 crystals, half of the frequencies were within 1.6% and nine in ten within 7%, soft ones worst, but no intensity was compared with a measurement; none of those tests was on a magnet."}, "notes": ["In our tests HSE06's electronic permittivity was 5% below the measured one in MnO, and 7 to 25% below PBEsol+U's in four oxides.", "By symmetry, the optical modes are 13Ag + 8B1g + 13B2g + 8B3g, seen in Raman spectra alone; 15B1u + 10B2u + 15B3u, seen in infrared spectra alone; and 11Au, seen in neither.", "Only a few kinds of bond are examined in naming a mode's motion, so it may also stretch others.", "The magnetic order has less symmetry than the atoms, and the modes are averaged over its domains, so any splitting that it causes is left out.", "The lines are at their harmonic, transverse frequencies. Stability away from Γ wasn't calculated. Intensities are areas, averaged over directions and for a mole of the formula as it's written. A relative one has the largest as 100, and is null where symmetry forbids the line. Brackets give the direction of the field that is absorbed. Only the main shares of the kinetic energy are given.", "The remaining notes are on the crystal's structure and ground state.", "In our tests on oxides, the gap in r²SCAN with a U missed measured ones by 0.5 eV on average, and was about as often too wide as too narrow.", "r²SCAN+U can choose the wrong magnetic order, or give one to a crystal that really has none."], "caution": "Some of these results are doubtful; see the notes after them.", "structure": {"cell": {"a": 8.028, "b": 6.121, "c": 8.261}, "sites": [["Zn", "4c", 0.0161, 0.25, 0.3066], ["Mn", "4a", 0, 0, 0], ["As", "4c", 0.3552, 0.25, 0.8327], ["O", "4c", 0.0103, 0.25, 0.5323], ["O", "4c", 0.1651, 0.25, 0.9178], ["O", "4c", 0.4012, 0.25, 0.4052], ["O", "8d", 0.128, 0.5227, 0.2153]], "relaxed_in": "r²SCAN+U (U = 1.7 eV on Mn)", "starting_structure": "a calculated one from the Materials Project"}, "values": {"infrared_active_lines": 40, "strongest_line_cm-1": 518, "its_intensity_km_per_mol": 830, "total_intensity_km_per_mol": 5146, "highest_polar_longitudinal_frequency_cm-1": 946, "lines": [{"frequency_cm-1": 63, "symmetry": "Ag", "relative_intensity": null, "raman_active": true, "kinetic_energy": "Zn 93%"}, {"frequency_cm-1": 63, "symmetry": "B2g", "relative_intensity": null, "raman_active": true, "kinetic_energy": "Zn 81%, O 18%"}, {"frequency_cm-1": 66, "symmetry": "Au", "relative_intensity": null, "raman_active": false, "kinetic_energy": "O 80%, As 18%"}, {"frequency_cm-1": 68, "symmetry": "B3u (∥ a)", "relative_intensity": 0, "raman_active": false, "kinetic_energy": "Zn 35%, O 24%, As 24%"}, {"frequency_cm-1": 72, "symmetry": "B2u (∥ b)", "relative_intensity": 9, "raman_active": false, "kinetic_energy": "O 73%, Zn 19%"}, {"frequency_cm-1": 77, "symmetry": "Au", "relative_intensity": null, "raman_active": false, "kinetic_energy": "Zn 57%, O 21%"}, {"frequency_cm-1": 79, "symmetry": "B1u (∥ c)", "relative_intensity": 0, "raman_active": false, "kinetic_energy": "Zn 83%"}, {"frequency_cm-1": 87, "symmetry": "B3u (∥ a)", "relative_intensity": 2, "raman_active": false, "kinetic_energy": "Zn 72%"}, {"frequency_cm-1": 95, "symmetry": "Ag", "relative_intensity": null, "raman_active": true, "kinetic_energy": "O 51%, As 48%"}, {"frequency_cm-1": 100, "symmetry": "B3g", "relative_intensity": null, "raman_active": true, "kinetic_energy": "Zn 55%, As 27%, O 18%"}, {"frequency_cm-1": 101, "symmetry": "B1u (∥ c)", "relative_intensity": 1, "raman_active": false, "kinetic_energy": "O 49%, As 27%, Mn 16%"}, {"frequency_cm-1": 104, "symmetry": "B1g", "relative_intensity": null, "raman_active": true, "kinetic_energy": "Zn 59%, As 27%"}, {"frequency_cm-1": 132, "symmetry": "B2g", "relative_intensity": null, "raman_active": true, "kinetic_energy": "O 56%, As 39%"}, {"frequency_cm-1": 150, "symmetry": "B2g", "relative_intensity": null, "raman_active": true, "kinetic_energy": "Zn 49%, O 26%, As 25%"}, {"frequency_cm-1": 152, "symmetry": "Ag", "relative_intensity": null, "raman_active": true, "kinetic_energy": "Zn 41%, O 30%, As 29%"}, {"frequency_cm-1": 152, "symmetry": "B3u (∥ a)", "relative_intensity": 4, "raman_active": false, "kinetic_energy": "O 57%, As 20%"}, {"frequency_cm-1": 153, "symmetry": "Au", "relative_intensity": null, "raman_active": false, "kinetic_energy": "Mn 72%, O 19%"}, {"frequency_cm-1": 154, "symmetry": "B2u (∥ b)", "relative_intensity": 0, "raman_active": false, "kinetic_energy": "Mn 50%, Zn 30%, O 19%"}, {"frequency_cm-1": 156, "symmetry": "B3g", "relative_intensity": null, "raman_active": true, "kinetic_energy": "O 64%, Zn 23%"}, {"frequency_cm-1": 161, "symmetry": "B1g", "relative_intensity": null, "raman_active": true, "kinetic_energy": "O 62%, As 22%, Zn 16%"}, {"frequency_cm-1": 161, "symmetry": "B1u (∥ c)", "relative_intensity": 2, "raman_active": false, "kinetic_energy": "O 45%, Zn 28%"}, {"frequency_cm-1": 167, "symmetry": "Au", "relative_intensity": null, "raman_active": false, "kinetic_energy": "Mn 64%, O 23%"}, {"frequency_cm-1": 170, "symmetry": "B3g", "relative_intensity": null, "raman_active": true, "kinetic_energy": "O 96%"}, {"frequency_cm-1": 181, "symmetry": "B1u (∥ c)", "relative_intensity": 0, "raman_active": false, "kinetic_energy": "Mn 56%, O 29%"}, {"frequency_cm-1": 191, "symmetry": "Ag", "relative_intensity": null, "raman_active": true, "kinetic_energy": "O 56%, As 24%, Zn 21%"}, {"frequency_cm-1": 191, "symmetry": "B2u (∥ b)", "relative_intensity": 2, "raman_active": false, "kinetic_energy": "Mn 92%"}, {"frequency_cm-1": 220, "symmetry": "B2g", "relative_intensity": null, "raman_active": true, "kinetic_energy": "O 58%, As 31%"}, {"frequency_cm-1": 228, "symmetry": "B2u (∥ b)", "relative_intensity": 0, "raman_active": false, "kinetic_energy": "Mn 60%, O 23%, As 17%"}, {"frequency_cm-1": 232, "symmetry": "Au", "relative_intensity": null, "raman_active": false, "kinetic_energy": "Mn 73%"}, {"frequency_cm-1": 239, "symmetry": "B3u (∥ a)", "relative_intensity": 3, "raman_active": false, "kinetic_energy": "O 54%, Mn 44%"}, {"frequency_cm-1": 259, "symmetry": "B2u (∥ b)", "relative_intensity": 1, "raman_active": false, "kinetic_energy": "O 60%, Zn 16%"}, {"frequency_cm-1": 259, "symmetry": "B1g", "relative_intensity": null, "raman_active": true, "kinetic_energy": "O 73%, Zn 17%"}, {"frequency_cm-1": 262, "symmetry": "Au", "relative_intensity": null, "raman_active": false, "kinetic_energy": "O 67%, As 16%"}, {"frequency_cm-1": 269, "symmetry": "B1u (∥ c)", "relative_intensity": 0, "raman_active": false, "kinetic_energy": "As 35%, O 32%, Mn 22%"}, {"frequency_cm-1": 272, "symmetry": "B2g", "relative_intensity": null, "raman_active": true, "kinetic_energy": "As 38%, O 36%, Zn 27%"}, {"frequency_cm-1": 272, "symmetry": "B3u (∥ a)", "relative_intensity": 0, "raman_active": false, "kinetic_energy": "O 51%, Mn 26%"}, {"frequency_cm-1": 283, "symmetry": "B3u (∥ a)", "relative_intensity": 0, "raman_active": false, "kinetic_energy": "As 38%, Zn 26%, O 23%"}, {"frequency_cm-1": 289, "symmetry": "B3g", "relative_intensity": null, "raman_active": true, "kinetic_energy": "O 59%, As 23%, Zn 18%"}, {"frequency_cm-1": 291, "symmetry": "Ag", "relative_intensity": null, "raman_active": true, "kinetic_energy": "O 64%, Zn 19%, As 17%"}, {"frequency_cm-1": 303, "symmetry": "B1u (∥ c)", "relative_intensity": 18, "raman_active": false, "kinetic_energy": "O 52%, Mn 35%"}, {"frequency_cm-1": 305, "symmetry": "Au", "relative_intensity": null, "raman_active": false, "kinetic_energy": "O 51%, Mn 30%"}, {"frequency_cm-1": 312, "symmetry": "B1g", "relative_intensity": null, "raman_active": true, "kinetic_energy": "O 93%"}, {"frequency_cm-1": 328, "symmetry": "Ag", "relative_intensity": null, "raman_active": true, "kinetic_energy": "O 84%"}, {"frequency_cm-1": 337, "symmetry": "B2u (∥ b)", "relative_intensity": 29, "raman_active": false, "kinetic_energy": "O 69%, Mn 21%"}, {"frequency_cm-1": 345, "symmetry": "B3u (∥ a)", "relative_intensity": 22, "raman_active": false, "kinetic_energy": "Mn 77%, O 21%"}, {"frequency_cm-1": 360, "symmetry": "B3g", "relative_intensity": null, "raman_active": true, "kinetic_energy": "O 96%"}, {"frequency_cm-1": 362, "symmetry": "B1u (∥ c)", "relative_intensity": 5, "raman_active": false, "kinetic_energy": "Mn 58%, O 30%"}, {"frequency_cm-1": 364, "symmetry": "B2u (∥ b)", "relative_intensity": 0, "raman_active": false, "kinetic_energy": "O 90%"}, {"frequency_cm-1": 372, "symmetry": "B2g", "relative_intensity": null, "raman_active": true, "kinetic_energy": "O 91%"}, {"frequency_cm-1": 378, "symmetry": "Au", "relative_intensity": null, "raman_active": false, "kinetic_energy": "O 88%"}, {"frequency_cm-1": 380, "symmetry": "B3u (∥ a)", "relative_intensity": 17, "raman_active": false, "kinetic_energy": "O 63%, Mn 26%"}, {"frequency_cm-1": 385, "symmetry": "B1g", "relative_intensity": null, "raman_active": true, "kinetic_energy": "O 97%"}, {"frequency_cm-1": 386, "symmetry": "B1u (∥ c)", "relative_intensity": 3, "raman_active": false, "kinetic_energy": "O 58%, Mn 22%"}, {"frequency_cm-1": 390, "symmetry": "B2g", "relative_intensity": null, "raman_active": true, "kinetic_energy": "O 94%"}, {"frequency_cm-1": 393, "symmetry": "Ag", "relative_intensity": null, "raman_active": true, "kinetic_energy": "O 95%"}, {"frequency_cm-1": 426, "symmetry": "Ag", "relative_intensity": null, "raman_active": true, "kinetic_energy": "O 86%"}, {"frequency_cm-1": 429, "symmetry": "B1g", "relative_intensity": null, "raman_active": true, "kinetic_energy": "O 79%, As 20%"}, {"frequency_cm-1": 452, "symmetry": "B3g", "relative_intensity": null, "raman_active": true, "kinetic_energy": "O 87%"}, {"frequency_cm-1": 455, "symmetry": "B3u (∥ a)", "relative_intensity": 0, "raman_active": false, "kinetic_energy": "O 86%"}, {"frequency_cm-1": 464, "symmetry": "B2u (∥ b)", "relative_intensity": 56, "raman_active": false, "kinetic_energy": "O 66%, As 18%, Mn 16%"}, {"frequency_cm-1": 465, "symmetry": "B2g", "relative_intensity": null, "raman_active": true, "kinetic_energy": "O 82%"}, {"frequency_cm-1": 467, "symmetry": "Ag", "relative_intensity": null, "raman_active": true, "kinetic_energy": "O 80%"}, {"frequency_cm-1": 467, "symmetry": "B3u (∥ a)", "relative_intensity": 7, "raman_active": false, "kinetic_energy": "O 74%"}, {"frequency_cm-1": 468, "symmetry": "B1u (∥ c)", "relative_intensity": 21, "raman_active": false, "kinetic_energy": "O 86%"}, {"frequency_cm-1": 470, "symmetry": "Au", "relative_intensity": null, "raman_active": false, "kinetic_energy": "O 73%"}, {"frequency_cm-1": 470, "symmetry": "B1u (∥ c)", "relative_intensity": 3, "raman_active": false, "kinetic_energy": "O 79%"}, {"frequency_cm-1": 471, "symmetry": "B2g", "relative_intensity": null, "raman_active": true, "kinetic_energy": "O 94%"}, {"frequency_cm-1": 486, "symmetry": "B3u (∥ a)", "relative_intensity": 7, "raman_active": false, "kinetic_energy": "O 78%"}, {"frequency_cm-1": 496, "symmetry": "B1u (∥ c)", "relative_intensity": 46, "raman_active": false, "kinetic_energy": "O 72%"}, {"frequency_cm-1": 518, "symmetry": "B2u (∥ b)", "relative_intensity": 100, "raman_active": false, "kinetic_energy": "O 82%, Mn 18%"}, {"frequency_cm-1": 520, "symmetry": "Au", "relative_intensity": null, "raman_active": false, "kinetic_energy": "O 81%, Mn 17%"}, {"frequency_cm-1": 530, "symmetry": "Ag", "relative_intensity": null, "raman_active": true, "kinetic_energy": "O 82%"}, {"frequency_cm-1": 553, "symmetry": "B2g", "relative_intensity": null, "raman_active": true, "kinetic_energy": "O 81%"}, {"frequency_cm-1": 557, "symmetry": "B1g", "relative_intensity": null, "raman_active": true, "kinetic_energy": "O 99%"}, {"frequency_cm-1": 557, "symmetry": "B3g", "relative_intensity": null, "raman_active": true, "kinetic_energy": "O 97%"}, {"frequency_cm-1": 585, "symmetry": "B1u (∥ c)", "relative_intensity": 18, "raman_active": false, "kinetic_energy": "O 65%, Mn 33%"}, {"frequency_cm-1": 591, "symmetry": "B3u (∥ a)", "relative_intensity": 6, "raman_active": false, "kinetic_energy": "O 66%, Mn 34%"}, {"frequency_cm-1": 763, "symmetry": "Ag", "relative_intensity": null, "raman_active": true, "kinetic_energy": "O 84%, As 16%", "motion": "stretches As–O"}, {"frequency_cm-1": 777, "symmetry": "B3g", "relative_intensity": null, "raman_active": true, "kinetic_energy": "O 84%, As 16%", "motion": "stretches As–O"}, {"frequency_cm-1": 780, "symmetry": "Au", "relative_intensity": null, "raman_active": false, "kinetic_energy": "O 83%, As 17%", "motion": "stretches As–O"}, {"frequency_cm-1": 780, "symmetry": "B2u (∥ b)", "relative_intensity": 64, "raman_active": false, "kinetic_energy": "O 83%, As 17%", "motion": "stretches As–O"}, {"frequency_cm-1": 781, "symmetry": "B1g", "relative_intensity": null, "raman_active": true, "kinetic_energy": "O 83%, As 17%", "motion": "stretches As–O"}, {"frequency_cm-1": 800, "symmetry": "B1u (∥ c)", "relative_intensity": 54, "raman_active": false, "kinetic_energy": "O 86%", "motion": "stretches As–O"}, {"frequency_cm-1": 814, "symmetry": "B3u (∥ a)", "relative_intensity": 20, "raman_active": false, "kinetic_energy": "O 87%", "motion": "stretches As–O"}, {"frequency_cm-1": 819, "symmetry": "B2g", "relative_intensity": null, "raman_active": true, "kinetic_energy": "O 93%", "motion": "stretches As–O"}, {"frequency_cm-1": 842, "symmetry": "B3u (∥ a)", "relative_intensity": 46, "raman_active": false, "kinetic_energy": "O 90%", "motion": "stretches As–O"}, {"frequency_cm-1": 848, "symmetry": "B1u (∥ c)", "relative_intensity": 0, "raman_active": false, "kinetic_energy": "O 90%", "motion": "stretches As–O"}, {"frequency_cm-1": 856, "symmetry": "Ag", "relative_intensity": null, "raman_active": true, "kinetic_energy": "O 95%", "motion": "stretches As–O"}, {"frequency_cm-1": 881, "symmetry": "B2g", "relative_intensity": null, "raman_active": true, "kinetic_energy": "O 86%", "motion": "stretches As–O"}, {"frequency_cm-1": 893, "symmetry": "Ag", "relative_intensity": null, "raman_active": true, "kinetic_energy": "O 87%", "motion": "stretches As–O"}, {"frequency_cm-1": 898, "symmetry": "B2g", "relative_intensity": null, "raman_active": true, "kinetic_energy": "O 85%", "motion": "stretches As–O"}, {"frequency_cm-1": 903, "symmetry": "B1u (∥ c)", "relative_intensity": 37, "raman_active": false, "kinetic_energy": "O 89%", "motion": "stretches As–O"}, {"frequency_cm-1": 907, "symmetry": "B3u (∥ a)", "relative_intensity": 11, "raman_active": false, "kinetic_energy": "O 89%", "motion": "stretches As–O"}]}, "ground_state": {"method": "r²SCAN+U", "program": "dft", "energy_above_hull_meV_per_atom": 26, "magnetic_order": "ferromagnetic"}, "notes_on_the_results": {"notes": ["Those differ slightly, which adds to the error of any difference between the runs, and can by itself fail a check.", "The Born charges, as means over directions and each element's atoms, are 2.17 for Zn, 3.34 for Mn, 3.74 for As and −1.85 for O. A line's dipole needn't follow from the mean Born charges, since their principal values run from 1.51 to 2.66 for Zn, from 2.29 to 4.60 for Mn and from −3.39 to −1.07 for O.", "The remaining notes are on the crystal's structure and ground state.", "The crystal's relaxation began in space group P2_12_12_1 with 32 atoms in the primitive cell, and ended within 0.03 Å of the higher symmetry of space group Pnma.", "The gap depends on the magnetic order: on the k-points of the final runs in r²SCAN+U, an order with opposed spins at +1.5 meV per Mn has a gap about 0.4 eV wider than the given order's."]}, "run_times": {"this_property": ["r²SCAN+U finite-difference Γ-point phonons with their ground state (32 atoms, 54 k-points, spin-polarised): 39 min on 16 vCPUs (Intel Xeon).", "r²SCAN+U single point with Berry-phase polarisation, 49 runs (32 atoms, 150 k-points, spin-polarised): 51 s to 2.7 min each on 16 vCPUs (Intel Xeon), summing to 1.7 h.", "HSE06 single point (32 atoms, 24 k-points, spin-polarised): 17 min on 16 vCPUs (Intel Xeon).", "HSE06 DFPT permittivity and Born charges with their ground state (32 atoms, 24 k-points, further k-points of its own for the field's response, spin-polarised): 19 min on 32 vCPUs (Intel Xeon).", "r²SCAN+U finite-difference Γ-point phonons with their ground state (32 atoms, 240 k-points, spin-polarised): 5.6 h on 16 vCPUs (Intel Xeon).", "Together these used 142 vCPU-hours."]}}